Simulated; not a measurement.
{"subject": "Diffusion of C in place of Si, with one Si vacancy, along the coincidence interface of tetragonal MoSi2(110) with β-Si3N4(0001)", "series": ["Vacancies, alone or with a guest, diffusing along the coincidence interface of tetragonal MoSi2(110) with β-Si3N4(0001), in which the moving element changes", "Diffusion of C in place of Si, with one Si vacancy, along interfaces of MoSi2 (C11b), in which the liner or cap changes"], "method": "Plane-wave PAW r²SCAN, at a cutoff of 510 eV, with no spin–orbit coupling, zero-point energy, tunnelling or entropy. The periodic cell has 110 sites and one defect, 7.8 Å from its images. Its size is fixed, as are the atoms at its second interface, 13.6 Å away through the MoSi2 and 12.1 Å on the other side. The perfect crystal's cell has 81 sites, and meshes that are about as dense. The perfect crystal's lowest form was also relaxed in r²SCAN in a cell of 432 sites. That changes its lowest energy by -0.60 eV in r²SCAN, -0.50 eV in PBEsol and -0.49 eV in RPBE, and the segregation energies count from there. The perfect crystal's barriers are still the smaller cell's. A learned potential proposed the defect's forms and the hops between them, some of several atoms at once, from 4.5 Å into the MoSi2, where heights are negative, to 1.0 Å beyond the interface. Any Si site of the Si3N4 in that zone counted as the wire's do. The guest wasn't tried on the other sites of the Si3N4 or inside that, where it may lie lower. An optimiser of ours then relaxed on r²SCAN's forces the forms that might be lowest, and the forms and saddles of the lowest routes, aiming at 0.03 eV/Å, on 6 k-points and with a Gaussian smearing of 0.25 eV. Those runs had no spin. It passed by those of the host's hops that the potential, corrected by the case's DFT results, put about 0.3 eV or more under their route's top. For some lesser hop it found only a path that stays under the route's top, and no saddle. Hops in which atoms pass from site to site in a ring round the cell, or that take an antisite about half its width from the rest of the defect, were left out. Each relaxed hop was traced from end to end, in steps that move no atom by more than about 1 Å, so a short one may have no points but its ends and its top. No frequencies were calculated. Each energy is a single point on 42 k-points, with a search for lower electronic states, extrapolated from a smearing of 0.15 eV. There the program solves a few k-points and interpolates to the rest, and the search's trials take a coarser mesh. The other methods are such single points on r²SCAN's deciding structures, on 42 k-points, scaled to their own volume of MoSi2: PBEsol (480 eV, lengths × 0.9978) and RPBE (480 eV, lengths × 1.0101). Lengths, charges and moments are r²SCAN's. A route is a chain of hops that carries C on without end, at least partly along the named direction, and its migration barrier is its highest point over that defect's lowest form. A guest and its vacancy or extra atom travel together, within about half the cell's width, so routes on which they part are left out. Of the host's atoms only Si was sent from site to site, so forms and routes with antisites weren't sought, though any that turned up count. They could raise or lower the barrier. Each migration barrier counts from the lowest state in its own cell, so where the interface binds the mover it can have a higher one than the crystal and still carry more.", "known_errors": "In random cases without a gap, a second search, twice as hard and on another potential, changed the easiest direction's value by 0.03 eV on average (2% of the mean value), and by over 0.1 eV in 4 of 32, and the other direction's by 0.02 eV on average (1% of the mean value), and by over 0.1 eV in 3 of 32. In tests, mostly of metals' grain boundaries, a new search in a cell of about twice the area changed the easiest direction's value by 0.15 eV on average (8% of the mean value), and by over 0.1 eV in 7 of 12, and the other direction's by 0.13 eV on average (6% of the mean value), and by over 0.1 eV in 3 of 11. One ordered boundary or interface at 0 K isn't a real one, which is more disordered and has many routes. In MoSi2 and WSi2 a defect's energy can converge slowly with the cell's size. So a weak binding's sign may differ at a lower coverage. ", "lab_check": "This sort missed its lab check, of activation energies along wires' interfaces. Differences between liners or caps were off by 0.39 eV, or 128% of their measured size. Real liners and caps are often amorphous, and ours are crystals.", "clean_interface": {"method": "r²SCAN", "surface_cells_of_wire_and_partner": [3, 1], "angle_between_their_shortest_lattice_vectors_deg": 29.9, "wire_strain_percent": 0, "partner_principal_strains_percent": [3.1, 2.8], "wire_thickness_A": 13.6, "partner_thickness_A": 12.1, "wire_atoms_in_a_full_layer": 9, "wire_atoms_added_at_the_interface": 0, "wires_outer_layers": [{"atoms": 9, "spacing_from_the_partners_first_layer_A": 2.05}], "pairs_across_the_interface": {"Mo-N": {"shortest_A": 2.8}, "Mo-Si": {"shortest_A": 2.46, "within_3.18_A": {"pairs_per_nm2": 5.6, "mean_A": 2.51}}, "Si-N": {"shortest_A": 1.77, "within_2.18_A": {"pairs_per_nm2": 7.5, "mean_A": 1.89}}, "Si-Si": {"shortest_A": 2.51, "within_2.66_A": {"pairs_per_nm2": 7.5, "mean_A": 2.57}}}, "work_of_parting_one_layer_within_the_wire_J_m2": 3.57, "found_by": "learned potentials' searches over translations and the number of the wire's formula units, with the lowest forms relaxed in r²SCAN. The orientation and termination were chosen, and the interface was kept sharp."}, "doubts": ["Some of these results are doubtful; see the notes after them."], "in_the_perfect_crystal": [{"defect": "C in place of Si, with one Si vacancy", "searched": {"PET-MAD": {"starts": 42, "forms": 17, "paths": 133}, "r²SCAN": {"forms": 3, "paths": 2, "further_tops_looked_at": 16}}, "forms": [{"form": "A", "C": {"neighbours_A": {"Mo": [2.2, 2.2, 2.21, 2.21]}, "next_atom_beyond_those_A": 3.36, "Voronoi_volume_A3": 15.2, "from_the_nearest_Si_site_A": 1.29, "Bader_charge_e": -1.05}, "emptiest_Si_site_before_it_was_emptied": {"neighbours_A": {"Si": [2.58, 2.63, 2.63, 2.63, 2.63, 3.2, 3.2, 3.2, 3.2], "Mo": [2.6, 2.6, 2.6, 2.6, 2.62]}, "next_atom_beyond_those_A": 4.11, "Voronoi_volume_A3": 13.4}, "nearest_atom_to_that_site_now_A": 1.29, "C_to_that_A": 1.29, "over_the_lowest_form_eV": {"r²SCAN": 0.0}}, {"form": "B", "C": {"neighbours_A": {"Si": [1.86, 1.86]}, "next_atom_beyond_those_A": 2.42, "Voronoi_volume_A3": 14.1, "from_the_nearest_Si_site_A": 1.7, "Bader_charge_e": -2.08}, "emptiest_Si_site_before_it_was_emptied": {"neighbours_A": {"Si": [2.58, 2.63, 2.63, 2.63, 2.63, 3.2, 3.2, 3.2, 3.2], "Mo": [2.6, 2.6, 2.6, 2.6, 2.62]}, "next_atom_beyond_those_A": 4.11, "Voronoi_volume_A3": 13.4}, "nearest_atom_to_that_site_now_A": 1.7, "C_to_that_A": 1.7, "over_the_lowest_form_eV": {"r²SCAN": 0.08}}, {"form": "C", "C": {"neighbours_A": {"Si": [1.91, 1.91]}, "next_atom_beyond_those_A": 2.46, "Voronoi_volume_A3": 14.5, "from_the_nearest_Si_site_A": 1.68, "Bader_charge_e": -2.0}, "emptiest_Si_site_before_it_was_emptied": {"neighbours_A": {"Si": [2.58, 2.63, 2.63, 2.63, 2.63, 3.2, 3.2, 3.2, 3.2], "Mo": [2.6, 2.6, 2.6, 2.6, 2.62]}, "next_atom_beyond_those_A": 4.11, "Voronoi_volume_A3": 13.4}, "nearest_atom_to_that_site_now_A": 1.68, "C_to_that_A": 1.68, "over_the_lowest_form_eV": {"r²SCAN": 0.16}}], "main_hops": [{"hop": 1, "between_forms": ["C", "C"], "atoms_that_move_A": [["C", 2.09]], "C_at_the_top": {"neighbours_A": {"Mo": [2.11, 2.11], "Si": [2.58, 2.58, 2.58, 2.58]}, "next_atom_beyond_those_A": 3.26, "Voronoi_volume_A3": 15.4, "Bader_charge_e": -0.82}, "top_over_its_two_ends_eV": {"r²SCAN": [0.64, 0.64]}, "top_over_the_lowest_form_eV": {"r²SCAN": 0.8}}, {"hop": 2, "between_forms": ["C", "B"], "atoms_that_move_A": [["Si", 2.72]], "Si_at_the_top": {"neighbours_A": {"C": [1.88]}, "next_atom_beyond_those_A": 2.28, "Voronoi_volume_A3": 13.5, "Bader_charge_e": 0.5}, "top_over_its_two_ends_eV": {"r²SCAN": [1.1, 1.18]}, "top_over_the_lowest_form_eV": {"r²SCAN": 1.26}}], "lowest_route_in_any_direction": {"hops_in_a_repeat": 6, "repeat_A": 4.53, "highest_hop": 2, "migration_barrier_eV": {"r²SCAN": 1.26, "PBEsol": 1.55, "RPBE": 1.37}}}], "at_the_interface": [{"defect": "C in place of Si, with one Si vacancy", "searched": {"PET-MAD": {"starts": 164, "forms": 269, "paths": 569}, "r²SCAN": {"forms": 33, "paths": 10, "further_tops_looked_at": 51}}, "forms": [{"form": "A", "C": {"height_A": -1.4, "neighbours_A": {"Si": [1.85], "Mo": [2.08, 2.11, 2.14, 2.19]}, "next_atom_beyond_those_A": 2.75, "Voronoi_volume_A3": 10.5, "from_the_nearest_Si_site_A": 1.46, "Bader_charge_e": -1.78}, "emptiest_Si_site_before_it_was_emptied": {"height_A": -1.24, "neighbours_A": {"Si": [2.48, 2.53, 2.54, 2.77, 2.98], "Mo": [2.54, 2.55, 2.58, 2.73]}, "next_atom_beyond_those_A": 3.16, "Voronoi_volume_A3": 15.1}, "nearest_atom_to_that_site_now_A": 2.4, "C_to_that_A": 3.12, "host_atoms_well_off_their_sites": 1, "over_the_lowest_form_eV": {"r²SCAN": 0.0}}, {"form": "B", "C": {"height_A": -1.35, "neighbours_A": {"Si": [1.88], "Mo": [2.07, 2.08, 2.09, 2.14]}, "next_atom_beyond_those_A": 2.79, "Voronoi_volume_A3": 10.1, "from_the_nearest_Si_site_A": 1.15, "Bader_charge_e": -1.72}, "emptiest_Si_site_before_it_was_emptied": {"height_A": -1.25, "neighbours_A": {"Si": [2.49, 2.5, 2.58, 2.73], "Mo": [2.53, 2.59, 2.65, 2.65]}, "next_atom_beyond_those_A": 3.05, "Voronoi_volume_A3": 15.3}, "nearest_atom_to_that_site_now_A": 1.63, "C_to_that_A": 3.51, "host_atoms_well_off_their_sites": 3, "over_the_lowest_form_eV": {"r²SCAN": 0.09}}, {"form": "C", "C": {"height_A": -1.31, "neighbours_A": {"Si": [1.9], "Mo": [2.03, 2.08, 2.1]}, "next_atom_beyond_those_A": 2.84, "Voronoi_volume_A3": 12.2, "from_the_nearest_Si_site_A": 1.38, "Bader_charge_e": -1.64, "moment_muB": -0.0}, "emptiest_Si_site_before_it_was_emptied": {"height_A": -1.25, "neighbours_A": {"Si": [2.49, 2.5, 2.58, 2.73], "Mo": [2.53, 2.59, 2.65, 2.65]}, "next_atom_beyond_those_A": 3.05, "Voronoi_volume_A3": 15.3}, "nearest_atom_to_that_site_now_A": 1.65, "C_to_that_A": 3.24, "host_atoms_well_off_their_sites": 1, "over_the_lowest_form_eV": {"r²SCAN": 0.1}}, {"form": "D", "C": {"height_A": -0.92, "neighbours_A": {"Si": [1.85, 1.88]}, "next_atom_beyond_those_A": 2.14, "Voronoi_volume_A3": 11.6, "from_the_nearest_Si_site_A": 0.68, "Bader_charge_e": -2.05}, "emptiest_Si_site_before_it_was_emptied": {"height_A": -1.03, "neighbours_A": {"N": [2.1], "Mo": [2.5, 2.61, 2.69, 2.7], "Si": [2.58, 2.61, 2.66, 2.69, 2.75]}, "next_atom_beyond_those_A": 2.96, "Voronoi_volume_A3": 13.2}, "nearest_atom_to_that_site_now_A": 1.98, "C_to_that_A": 3.96, "host_atoms_well_off_their_sites": 1, "over_the_lowest_form_eV": {"r²SCAN": 0.88}}, {"form": "E", "C": {"height_A": -1.31, "neighbours_A": {"Si": [1.91, 2.0], "Mo": [2.09, 2.14, 2.24]}, "next_atom_beyond_those_A": 2.87, "Voronoi_volume_A3": 11.2, "from_the_nearest_Si_site_A": 1.05, "Bader_charge_e": -1.89, "moment_muB": 0.0}, "emptiest_Si_site_before_it_was_emptied": {"height_A": -1.03, "neighbours_A": {"N": [2.1], "Mo": [2.5, 2.61, 2.69, 2.7], "Si": [2.58, 2.61, 2.66, 2.69, 2.75]}, "next_atom_beyond_those_A": 2.96, "Voronoi_volume_A3": 13.2}, "nearest_atom_to_that_site_now_A": 2.0, "C_to_that_A": 3.9, "host_atoms_well_off_their_sites": 1, "over_the_lowest_form_eV": {"r²SCAN": 1.04}}, {"form": "F", "C": {"height_A": -1.32, "neighbours_A": {"Si": [1.88, 1.91], "Mo": [2.1, 2.14, 2.15]}, "next_atom_beyond_those_A": 2.89, "Voronoi_volume_A3": 11.0, "from_the_nearest_Si_site_A": 1.18, "Bader_charge_e": -2.13}, "emptiest_Si_site_before_it_was_emptied": {"height_A": -0.92, "neighbours_A": {"N": [1.91]}, "next_atom_beyond_those_A": 2.49, "Voronoi_volume_A3": 12.8}, "nearest_atom_to_that_site_now_A": 1.91, "C_to_that_A": 3.25, "host_atoms_well_off_their_sites": 2, "over_the_lowest_form_eV": {"r²SCAN": 1.38}}], "main_hops": [{"hop": 1, "between_forms": ["D", "C"], "atoms_that_move_A": [["C", 2.68]], "C_at_the_top": {"height_A": -1.98, "neighbours_A": {"Si": [1.91, 1.93, 2.15], "Mo": [2.05, 2.23]}, "next_atom_beyond_those_A": 3.1, "Voronoi_volume_A3": 12.0, "Bader_charge_e": -2.12}, "top_over_its_two_ends_eV": {"r²SCAN": [1.39, 2.17]}, "top_over_the_lowest_form_eV": {"r²SCAN": 2.27}}, {"hop": 2, "between_forms": ["F", "E"], "atoms_that_move_A": [["Si", 2.97], ["Si", 1.72], ["Si", 1.35]], "Si_at_the_top": {"height_A": -0.95, "neighbours_A": {"N": [2.38, 2.82], "Mo": [2.45, 2.47, 2.5], "Si": [2.53, 2.72, 2.74, 2.85]}, "next_atom_beyond_those_A": 3.4, "Voronoi_volume_A3": 15.7, "Bader_charge_e": 0.05, "moment_muB": -0.0}, "top_over_its_two_ends_eV": {"r²SCAN": [1.05, 1.38]}, "top_over_the_lowest_form_eV": {"r²SCAN": 2.43}}], "lowest_route_along_[-111]": {"hops_in_a_repeat": 13, "repeat_A": {"[-111]": 6.79, "the normal to [-111]": 3.92}, "highest_hop": 2, "migration_barrier_eV": {"r²SCAN": 2.43, "PBEsol": 2.29, "RPBE": 2.28}}, "lowest_route_along_the_normal_to_[-111]": {"hops_in_a_repeat": 13, "repeat_A": {"[-111]": 6.79, "the normal to [-111]": 3.92}, "highest_hop": 2, "migration_barrier_eV": {"r²SCAN": 2.43, "PBEsol": 2.29, "RPBE": 2.28}}}], "result": {"in the perfect crystal": {"migration_barrier_eV": {"r²SCAN": 1.26, "PBEsol": 1.55, "RPBE": 1.37}}, "along [-111]": {"migration_barrier_eV": {"r²SCAN": 2.43, "PBEsol": 2.29, "RPBE": 2.28}}, "along the normal to [-111]": {"migration_barrier_eV": {"r²SCAN": 2.43, "PBEsol": 2.29, "RPBE": 2.28}}, "segregation_energy_eV_negative_if_bound": {"r²SCAN": -1.95, "PBEsol": -1.35, "RPBE": -1.67}, "easiest_top_over_the_lowest_state_in_the_perfect_crystal_eV": {"r²SCAN": 0.48, "PBEsol": 0.93, "RPBE": 0.61}, "easiest_direction_less_the_perfect_crystal_eV": {"r²SCAN": 1.17, "PBEsol": 0.74, "RPBE": 0.91}, "agreement": "The methods agree on the sign. In r²SCAN, PBEsol and RPBE the migration barrier is higher along the interface. They span 0.43 eV, or 37% of the largest.", "with_the_segregation_energy_counted": {"about": "That difference plus the segregation energy is the change in the activation energy of the flux that this defect carries, while it's dilute and in equilibrium with the perfect crystal. A strongly bound one soon fills its sites, and then gains less. Another defect may carry more.", "easiest_direction_less_the_perfect_crystal_eV": {"r²SCAN": -0.78, "PBEsol": -0.62, "RPBE": -0.75}, "agreement": "The methods agree on the sign. In r²SCAN, PBEsol and RPBE that flux has a lower activation energy along the interface. They span 0.16 eV, or 21% of the largest."}, "log10_rates": {"about": "The common logarithm of (kT/h) exp(−E/kT), per second, with that migration barrier as E. The prefactor is assumed, and entropies and correlation are left out, so it may be off by a few powers of ten. It's for a defect that is already there.", "at_100_C": {"easiest direction": {"r²SCAN": -19.9, "PBEsol": -18.0, "RPBE": -17.9, "spread": 2.0}, "perfect crystal": {"r²SCAN": -4.1, "PBEsol": -8.0, "RPBE": -5.6, "spread": 3.9}}, "at_400_C": {"easiest direction": {"r²SCAN": -5.0, "PBEsol": -4.0, "RPBE": -3.9, "spread": 1.1}, "perfect crystal": {"r²SCAN": 3.7, "PBEsol": 1.5, "RPBE": 2.9, "spread": 2.2}}}}, "structures": {"of": "C in place of Si, with one Si vacancy, at the interface, relaxed in r²SCAN", "cell_A": [[6.7653, 3.9183, 0.0], [-6.7868, 3.9183, 0.0], [-1.0811, -1.0037, 25.6823]], "interface_at_z_A": 12.84, "symbols": "Mo Mo Mo N N N N N N N N Si Si Si Si Si Si Si Si Si Si Si Si Mo Mo Mo Mo Mo Mo Mo Mo Mo Mo Mo Mo Mo Mo Mo N N N N N N N N N N N N N N N N N N N N N N N N Si Si Si Si Si Si Si Si Si Si Si Si Si Si Si Si Si Si Si Si Si Si Si Si Si Si Si Si Si Si Si Si Si Si Si Si Si Si Si Si Si Si Si Si Si Si C", "lowest_form_A": [[5.3, 3.44, 0.5], [-3.77, 3.5, 0.37], [0.75, 3.45, 0.59], [2.17, 3.88, 22.61], [-4.62, 2.76, 22.4], [-0.24, 2.46, 22.42], [4.63, 2.5, 22.41], [-2.33, 3.89, 23.9], [-2.3, 1.15, 23.78], [0.05, 5.4, 23.95], [2.05, 1.28, 23.81], [0.76, 0.9, 0.51], [-2.58, 1.0, 25.52], [-1.41, 4.76, 0.24], [1.74, 1.27, 25.55], [3.09, 4.74, 0.55], [0.94, 5.97, 0.06], [1.09, 5.27, 22.54], [1.5, 2.25, 22.48], [3.91, 4.12, 22.48], [-1.15, 2.48, 23.9], [-1.73, 5.63, 23.9], [-4.08, 3.58, 23.82], [-0.36, 5.41, 2.68], [-2.61, 1.51, 2.71], [1.91, 1.48, 2.71], [0.78, 3.45, 4.92], [5.3, 3.46, 4.92], [-3.73, 3.46, 4.9], [1.94, 1.49, 7.15], [-0.34, 5.41, 7.14], [-2.59, 1.5, 7.13], [-3.72, 3.46, 9.36], [0.8, 3.43, 9.37], [5.3, 3.46, 9.37], [-4.01, 0.03, 11.6], [1.89, 1.5, 11.46], [-0.03, 5.26, 11.51], [2.09, 3.86, 13.86], [-4.77, 2.72, 13.96], [-0.32, 2.39, 13.99], [4.56, 2.55, 14.02], [-2.42, 3.86, 15.19], [-2.42, 1.06, 15.35], [0.02, 5.25, 15.37], [1.9, 1.34, 15.32], [2.12, 3.85, 16.72], [-4.67, 2.81, 16.74], [-0.36, 2.41, 16.76], [-2.17, 6.36, 16.76], [-2.39, 3.86, 18.15], [-2.37, 0.99, 18.18], [0.1, 5.3, 18.2], [1.9, 1.37, 18.17], [2.15, 3.86, 19.64], [-4.65, 2.82, 19.59], [-0.33, 2.42, 19.6], [4.65, 2.44, 19.61], [-2.36, 3.87, 21.07], [-2.34, 1.01, 21.02], [0.11, 5.3, 21.08], [1.95, 1.38, 21.03], [-4.87, 2.81, 2.62], [-0.37, 0.18, 2.63], [-0.37, 2.79, 2.68], [-2.63, 4.11, 2.55], [4.16, 2.78, 2.64], [1.9, 4.1, 2.68], [3.05, 4.77, 4.87], [0.76, 6.06, 4.87], [0.8, 0.85, 4.87], [-1.48, 2.15, 4.9], [-1.47, 4.76, 4.86], [3.05, 2.14, 4.9], [4.21, 2.82, 7.16], [1.92, 4.11, 7.15], [-4.85, 2.81, 7.1], [-0.35, 0.18, 7.14], [-0.32, 2.8, 7.14], [-2.6, 4.11, 7.16], [3.12, 2.18, 9.38], [3.07, 4.84, 9.32], [0.78, 6.1, 9.36], [0.8, 0.77, 9.33], [-1.47, 2.12, 9.36], [-0.8, 3.11, 12.53], [-1.44, 4.75, 9.44], [4.6, 2.39, 12.28], [-2.65, 4.03, 11.56], [1.58, -0.78, 12.32], [0.94, 5.22, 13.88], [1.44, 2.15, 13.86], [3.83, 4.11, 13.93], [-1.38, 2.45, 15.35], [-1.71, 5.48, 15.32], [-4.17, 3.64, 15.28], [1.07, 5.28, 16.76], [1.4, 2.23, 16.74], [3.87, 4.05, 16.76], [-1.34, 2.43, 18.19], [-1.67, 5.48, 18.18], [-4.15, 3.67, 18.16], [1.1, 5.29, 19.64], [1.44, 2.24, 19.61], [3.91, 4.05, 19.62], [-1.3, 2.44, 21.04], [-1.65, 5.5, 21.04], [-4.12, 3.68, 21.01], [0.69, 3.24, 11.44]], "top_of_the_easiest_route_A": [[5.3, 3.44, 0.5], [-3.77, 3.5, 0.37], [0.75, 3.45, 0.59], [2.17, 3.88, 22.61], [-4.62, 2.76, 22.4], [-0.24, 2.46, 22.42], [4.63, 2.5, 22.41], [-2.33, 3.89, 23.9], [-2.3, 1.15, 23.78], [0.05, 5.4, 23.95], [2.05, 1.28, 23.81], [0.76, 0.9, 0.51], [-2.58, 1.0, 25.52], [-1.41, 4.76, 0.24], [1.74, 1.27, 25.55], [3.09, 4.74, 0.55], [0.94, 5.97, 0.06], [1.09, 5.27, 22.54], [1.5, 2.25, 22.48], [3.91, 4.12, 22.48], [-1.15, 2.48, 23.9], [-1.73, 5.63, 23.9], [-4.08, 3.58, 23.82], [-0.38, 5.45, 2.7], [-2.63, 1.55, 2.73], [1.89, 1.52, 2.72], [0.75, 3.53, 4.95], [5.27, 3.53, 4.94], [-3.76, 3.53, 4.94], [1.88, 1.6, 7.18], [-0.38, 5.52, 7.18], [-2.63, 1.61, 7.18], [-3.76, 3.59, 9.38], [0.78, 3.63, 9.42], [5.24, 3.62, 9.36], [-2.84, 1.51, 11.59], [1.92, 1.53, 11.48], [-0.65, 5.71, 12.0], [2.16, 3.73, 13.82], [-4.79, 2.64, 14.01], [-0.23, 2.04, 13.93], [4.85, 2.36, 13.75], [-2.35, 3.71, 15.13], [-2.37, 0.86, 15.25], [0.07, 5.08, 15.39], [2.04, 1.25, 15.35], [2.16, 3.75, 16.71], [-4.62, 2.71, 16.75], [-0.32, 2.29, 16.7], [-2.13, 6.24, 16.68], [-2.36, 3.78, 18.13], [-2.34, 0.9, 18.12], [0.12, 5.24, 18.2], [1.93, 1.3, 18.18], [2.16, 3.82, 19.63], [-4.63, 2.78, 19.6], [-0.31, 2.37, 19.57], [4.66, 2.39, 19.57], [-2.35, 3.85, 21.06], [-2.33, 0.99, 21.0], [0.12, 5.28, 21.08], [1.96, 1.36, 21.03], [-4.89, 2.85, 2.64], [-0.39, 0.22, 2.65], [-0.39, 2.84, 2.7], [-2.65, 4.14, 2.56], [4.15, 2.83, 2.66], [1.88, 4.14, 2.69], [3.02, 4.85, 4.91], [0.74, 6.14, 4.92], [0.77, 0.92, 4.9], [-1.51, 2.23, 4.94], [-1.5, 4.84, 4.9], [3.01, 2.22, 4.93], [4.16, 2.92, 7.18], [1.87, 4.22, 7.18], [-4.9, 2.92, 7.2], [-0.38, 0.29, 7.19], [-0.37, 2.91, 7.2], [-2.63, 4.22, 7.18], [-1.51, 4.98, 9.5], [3.03, 2.31, 9.37], [2.99, 4.9, 9.37], [0.68, 6.24, 9.6], [0.71, 0.97, 9.43], [-1.5, 2.25, 9.48], [-2.07, 3.76, 11.59], [6.27, 5.24, 12.31], [0.77, 3.72, 11.89], [-5.42, 3.2, 12.48], [1.04, 5.12, 13.98], [1.53, 2.04, 13.89], [4.03, 3.92, 13.74], [-1.32, 2.26, 15.25], [-1.66, 5.35, 15.21], [-4.09, 3.53, 15.31], [1.11, 5.18, 16.78], [1.45, 2.13, 16.73], [3.92, 3.93, 16.7], [-1.31, 2.35, 18.13], [-1.64, 5.41, 18.14], [-4.12, 3.6, 18.16], [1.11, 5.25, 19.64], [1.45, 2.2, 19.6], [3.93, 4.01, 19.59], [-1.29, 2.42, 21.02], [-1.64, 5.48, 21.03], [-4.11, 3.66, 21.01], [-3.9, 3.46, 11.5]]}, "notes_on_the_results": {"doubts": ["For C in place of Si, with one Si vacancy, at the interface: the final single point at its highest point along [-111] is magnetic, which lowers it by 0.05 eV in r²SCAN, and it wasn't relaxed in that state.", "For C in place of Si, with one Si vacancy, at the interface: its highest hop along [-111] moves 3 atoms at once, by 6.0 Å in all, in a cell only 7.8 Å wide, so its barrier may depend on that width.", "For C in place of Si, with one Si vacancy, at the interface: the final single point at its highest point along the normal to [-111] is magnetic, which lowers it by 0.05 eV in r²SCAN, and it wasn't relaxed in that state.", "For C in place of Si, with one Si vacancy, at the interface: its highest hop along the normal to [-111] moves 3 atoms at once, by 6.0 Å in all, in a cell only 7.8 Å wide, so its barrier may depend on that width."]}, "run_times": ["search for forms and paths on the learned potential PET-MAD (109 atoms): 4,696 s on 16 vCPUs (AMD EPYC).", "r²SCAN relaxations of forms, paths and saddles in the DFT code, 16 runs (109 atoms): 9 to 311 s each on one H100.", "force constants on the learned potential PET-MAD, from which DFT's optimiser starts, 13 runs (109 atoms): 35 to 265 s each on 8 vCPUs (AMD EPYC, Intel Xeon).", "search for forms and paths on the learned potential PET-MAD, 19 runs (80 to 109 atoms): 3 to 1,149 s each on 8 vCPUs (AMD EPYC, Intel Xeon).", "r²SCAN single point, with a search for lower electronic states, in the DFT code, 16 runs (80 to 110 atoms): 231 to 1,789 s each on 8 vCPUs (AMD EPYC, AMD EPYC 9755).", "r²SCAN single point, with a search for lower electronic states, in the DFT code, in which at least one calculation stopped for want of memory (109 atoms): 955 s on 8 vCPUs (AMD EPYC 9755).", "r²SCAN single point, with a search for lower electronic states, in the DFT code, 3 runs (109 to 432 atoms): 36 to 104 s each on one H100.", "PBEsol stresses of the perfect crystal, for its lattice, in the DFT code (3 atoms): 20 s on 16 vCPUs (AMD EPYC).", "PBEsol single point, with a search for lower electronic states, in the DFT code, 8 runs (80 to 110 atoms): 141 to 487 s each on 8 vCPUs (AMD EPYC, AMD EPYC 9755).", "RPBE stresses of the perfect crystal, for its lattice, in the DFT code (3 atoms): 19 s on 16 vCPUs (AMD EPYC).", "RPBE single point, with a search for lower electronic states, in the DFT code, 8 runs (80 to 110 atoms): 181 to 478 s each on 8 vCPUs (AMD EPYC, AMD EPYC 9755).", "r²SCAN relaxations of forms, paths and saddles in the DFT code, 8 runs (80 atoms): 73 to 602 s each on 8 vCPUs (AMD EPYC 9755).", "r²SCAN relaxation (80 atoms): 81 s on 8 vCPUs (AMD EPYC 9755).", "rev-vdW-DF2 stresses of the perfect crystal, for its lattice, in the DFT code (3 atoms): 36 s on 16 vCPUs (Intel Xeon).", "rev-vdW-DF2 single point, with a search for lower electronic states, in the DFT code, 2 runs (80 to 81 atoms): 119 to 184 s each on 8 vCPUs (AMD EPYC, AMD EPYC 9755).", "r²SCAN relaxation (431 atoms): 20 s on one H100.", "PBEsol single point, with a search for lower electronic states, in the DFT code, 2 runs (431 to 432 atoms): 34 to 59 s each on one H100.", "RPBE single point, with a search for lower electronic states, in the DFT code, 2 runs (431 to 432 atoms): 35 to 37 s each on one H100.", "rev-vdW-DF2 single point, with a search for lower electronic states, in the DFT code, 2 runs (431 to 432 atoms): 34 s each on one H100."]}